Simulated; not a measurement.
{"formula": "Y2InP", "space_group": "R-3m", "property": "optical response and colour of a metal", "method": {"name": "r²SCAN+rVV10", "program": "dft", "known_error": "In our tests on 21 metals, its reflectance near 633 nm missed the measured one by 4 percentage points in the median, but by 19 to 28 in copper, TiN and AuAl₂, and in an earlier test by 38 in VN."}, "notes": ["The spectrum is that of independent particles, without local fields or spin–orbit coupling. The free electrons' damping isn't calculated, but taken as 0.1 eV. The transitions between bands are smeared by 0.1 eV, and their lifetimes, which would smooth peaks and dips, are left out.", "A reflectance is a flat surface's at normal incidence, and the colour is that of its mirror reflection in daylight. They and ε are means over polarisations. The film is free-standing and has that mean ε, and the sunlight is AM1.5G. The sphere is far smaller than the wavelength, and a value for a range is a mean over photon energy. The dip is the lowest clear local minimum from 390 to 750 nm, and its place is only rough.", "The lowest plasmon is taken as the first energy at which ε₁ rises through zero with an ε₂ under 2, or under 5 if that zero is sharp. The strongest peak of energy loss can lie far higher. Over 8 eV ε₁ often grazes zero, so the plasmon can be many eV wide, and another zero could have counted. Its energy hasn't been tested against measurement."], "values": {"unscreened_plasma_energy_of_free_electrons_eV": 3.95, "least_unscreened_plasma_energy_over_polarisations_eV": 3.2, "polarisation_of_plasmon_and_onset": "across c", "lowest_plasmon_eV": 14.04, "interband_onset_eV": null, "reflectance_percent": {"450 nm": 39, "550 nm": 43, "633 nm": 40, "650 nm": 40}, "permittivity_at_633_nm": {"ε1": 6.3, "ε2": 12}, "dip_in_reflectance": {"wavelength_nm": 650, "reflectance_percent": 40}, "interband_ε2": {"0.5 eV": 10, "0.75 eV": 11, "1 eV": 14, "1.25 eV": 15, "1.5 eV": 12, "2 eV": 13, "3 eV": 11, "5 eV": 6.8}, "colour_CIELAB": {"L*": 71, "a*": -1, "b*": 3, "C*": 3}, "sunlight_absorbed_by_an_opaque_piece_percent": 54, "daylight_through_a_10_nm_film_percent": 34, "width_of_hyperbolic_range_eV": 0.0, "absorption_of_a_small_sphere_in_water_um2_per_um3": {"400 to 700 nm": 17, "700 to 1350 nm": 8.5}, "mean_interband_ε2_from_800_to_2500_nm": 13}, "structure": {"cell": {"a": 3.904, "c": 23.641}, "sites": [["Y", "6c", 0, 0, 0.2347], ["In", "3a", 0, 0, 0], ["P", "3b", 0, 0, 0.5]], "relaxed_in": "r²SCAN+rVV10", "starting_structure": "a calculated one from the Alexandria database"}, "ground_state": {"method": "r²SCAN+rVV10", "program": "dft", "energy_above_hull_meV_per_atom": 76, "magnetic_order": "none"}, "notes_on_the_results": {"notes": ["The free electrons' plasma energy is 3.95 eV (4.3 across c and 3.2 along c). The plasmon is given for light polarised across c, where the crystal conducts best. That polarisation's ε₁ first rises through zero at 1.03 eV, but with an ε₂ of 15 that is too damped to count as a plasmon. The lowest zero that is sharp, or has little loss, is the plasmon at 14.04 eV.", "Up to 8 eV, the mean ε₂ of the transitions between bands has local peaks of 16 at 1.2 eV and 14 at 2.1 eV. For light polarised across c, the ε₂ of the transitions between bands is already over 1 at 0.3 eV, the lowest energy that is looked at, so no onset is given. A clear window, in which it stays under 1 just above the plasmon, is looked for only where the plasmon lies under 5 eV.", "The absorption of a small sphere of it in water has no strong, clear peak between 0.5 and 5 eV, but rises to 70 μm² per μm³ by 5 eV. The sphere's plasmon needs ε₁ near −3.5 and a small ε₂.", "From 2.98 eV to 4.96 eV, ε₁ is negative for one polarisation and positive for another, and that is the widest of several such stretches. But to count as hyperbolic it has to be larger in size than ε₂ in both, and no such range is 0.05 eV wide. Within that stretch it comes nearest at 4.12 eV, where ε is −1.2 + 7.6i across c and 2.0 + 10i along c."]}, "run_times": {"this_property": ["r²SCAN+rVV10 single point with independent-particle optics (4 atoms, 722 k-points, 361-point k-mesh for the optics, 61 bands, k·p interpolation between the k-points): 32 s on 4 vCPUs (AMD EPYC)."]}}